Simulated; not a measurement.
{"formula": "Rb6Te2O9", "space_group": "C2/c", "property": "refractive index and optical absorption", "method": {"name": "r²SCAN by independent particles, moved to HSE06's gap, without excitons, local fields, phonons or spin–orbit coupling", "program": "dft", "known_error": "In our tests on 54 crystals with direct gaps over 1.2 eV, it missed the refractive index measured below the gap by 3% on average, while Abbe numbers were about a quarter too high, and absorption near the edge was often only half the measured."}, "notes": ["If p, d or f levels of Te form a band edge, spin–orbit coupling mixes them, which can brighten a weak or forbidden transition, though not one that parity forbids.", "The onsets share the error of HSE06's gap. In our tests on 150 semiconductors to which it gave 1 to 4 eV, HSE06 missed the measured gap by 0.3 eV on average, and was up to about 1 eV too narrow in ionic ones.", "The remaining notes are on the crystal's structure and ground state.", "The gap in r²SCAN is typically 20 to 30% too narrow, by our tests."], "structure": {"cell": {"a": 12.056, "b": 12.694, "c": 11.035, "beta": 123.1}, "sites": [["Rb", "8f", 0.1275, 0.1502, 0.4752], ["Rb", "8f", 0.132, 0.3975, 0.0291], ["Rb", "8f", 0.2201, 0.3614, 0.7619], ["Te", "4e", 0, 0.3759, 0.25], ["Te", "4e", 0, 0.8965, 0.25], ["O", "4e", 0, 0.5247, 0.25], ["O", "8f", 0.0998, 0.3786, 0.4584], ["O", "8f", 0.1024, 0.0191, 0.7154], ["O", "8f", 0.1059, 0.1858, 0.9078], ["O", "8f", 0.132, 0.2926, 0.256]], "relaxed_in": "r²SCAN", "starting_structure": "a calculated one from the Materials Project"}, "values": {"refractive_index_at_long_wavelengths": 1.66, "electronic_permittivity": 2.75, "refractive_index_at_589_nm": 1.68, "refractive_index_at_589_nm_by_polarisation": {"at 9° from a": 1.67, "nearly perpendicular to the ab plane": 1.68, "along b": 1.69}, "birefringence_at_long_wavelengths": 0.017, "birefringence_at_589_nm": 0.019, "abbe_number": 34, "onset_of_direct_absorption_at_1_per_μm_eV": 3.54, "onset_above_band_gap_eV": 0.77, "onset_of_direct_absorption_at_10_per_μm_eV": 5.55, "direct_absorption_at_589_nm_per_μm": 0, "efficiency_of_an_ideal_solar_cell_0.5_μm_thick_by_direct_absorption_percent": 1.1}, "ground_state": {"method": "r²SCAN", "program": "dft", "energy_above_hull_meV_per_atom": 0, "magnetic_order": "none"}, "notes_on_the_results": {"notes": ["Every transition is moved up by 1.21 eV, which makes the least direct gap 2.77 eV, as in HSE06. That is also its band gap.", "The transition across r²SCAN's least direct gap, at Γ, is forbidden or nearly so: its Kane energy 2|p|²/m is under 0.01 eV. The first transition at that point whose mean Kane energy is 1 eV or more lies 2.75 eV higher.", "Direct absorption that is under 1 per μm, but can still matter in a thick piece, begins at the least direct gap of 2.77 eV.", "The polarisations' onsets lie close together: their spread, from where one reaches 1 per μm to where all do, is 0.04 eV.", "Up to 10 eV, the mean ε₂, smoothed by 0.1 eV, has peaks of 0.20 at 3.8 eV, 2.5 at 6.5 eV and 3.8 at 9.1 eV.", "Sunlight (AM1.5G) offers 3.4 mA/cm² above the band gap of 2.77 eV, of which a film 500 nm thick on a mirror, with no reflection at its front, absorbs 0.5. With only the radiative loss of a perfect absorber with that gap, a film's efficiency would be 1.1%."]}, "run_times": {"this_property": ["HSE06 single point with band energies (34 atoms, 18 k-points, bands at 4 k-points): 36 s on 32 vCPUs (AMD EPYC).", "r²SCAN single point with independent-particle optics (34 atoms, 32 k-points, 274 bands, k·p interpolation between the k-points): 64 s on 16 vCPUs (AMD EPYC).", "r²SCAN single point with independent-particle optics (34 atoms, 32 k-points, 1 k-point for the optics, 55 empty bands): 28 s on 16 vCPUs (AMD EPYC).", "Together these used 44 vCPU-minutes."]}}